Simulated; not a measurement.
{"formula": "RbZn2(HPO4)(PO4)", "space_group": "P-1", "property": "point defect", "of": {"defect": "Cl on O's site", "site": ["O", "2i", 0.4557, 0.7265, 0.9757]}, "method": {"name": "DD-RSH-CAM supercell at one k-point, with the atoms held where r²SCAN left them after a search in PBEsol, and corrected for its size", "program": "VASP 6.6.1, with our DFT code for the band gap and the permittivities, and pydefect 0.10.1 for the correction", "known_error": "Seventeen donors' levels were 0.19 eV from measured ones on average, but the six deeper than 0.1 eV were 0.4 off and the worst 1.7."}, "notes": ["In our tests on nine oxides of Zn, Cd or main-group metals, DD-RSH-CAM's gap was always wider than the measured one, by 0.7 eV on average. So this gap may be too wide, and levels may lie nearer one edge or both than is given.", "The remaining notes are on the crystal's structure and ground state.", "The gap in r²SCAN is typically 20 to 30% too narrow, by our tests."], "caution": "Some of these results are doubtful; see the notes after them.", "values": {"host_band_gap_eV": 9.15, "stable_charges": [1, -1], "transition_levels": [{"charges": "+1/-1", "above_valence_band_eV": 6.13, "below_conduction_band_eV": 3.02}]}, "structure": {"cell": {"a": 5.237, "b": 8.87, "c": 9.76, "alpha": 75.36, "beta": 77.3, "gamma": 73.74}, "sites": [["Rb", "2i", 0.2079, 0.2064, 0.3213], ["Zn", "2i", 0.1144, 0.1166, 0.7734], ["Zn", "2i", 0.3094, 0.3887, 0.8883], ["H", "2i", 0.44, 0.5797, 0.5963], ["P", "2i", 0.17, 0.7443, 0.9506], ["P", "2i", 0.3876, 0.7471, 0.3862], ["O", "2i", 0.0282, 0.2686, 0.9021], ["O", "2i", 0.0706, 0.9046, 0.8528], ["O", "2i", 0.0849, 0.7971, 0.3863], ["O", "2i", 0.1475, 0.6116, 0.8823], ["O", "2i", 0.4285, 0.6951, 0.5493], ["O", "2i", 0.4557, 0.7265, 0.9757], ["O", "2i", 0.4732, 0.3983, 0.6844], ["O", "2i", 0.4834, 0.1119, 0.6801]], "relaxed_in": "r²SCAN", "starting_structure": "a measured one from the Crystallography Open Database"}, "ground_state": {"method": "r²SCAN", "program": "our DFT code", "energy_above_hull_meV_per_atom": 0, "magnetic_order": "none"}, "notes_on_the_results": {"notes": ["Charges from +1 to −1 were calculated, in a supercell of 84 atoms whose images lie 11.4 Å apart. There, at one mean-value k-point, away from Γ, VASP relaxed 13 defect structures with PBEsol, and then, with r²SCAN, the best at each charge that the defect held. A relaxation stops, often at its first step in the second functional, once it is predicted to gain under 4 meV more in the first or 8 meV in the second, and that gain is counted. One that runs out of steps may have up to 50 meV left. The size correction (after Kumagai and Oba) uses a static permittivity of 5.0 to 5.9 by axis. Of three sites it is on the one that is lowest at a charge of +1, by 0.17 and 0.27 eV in PBEsol. Its other charges were started only there, and on another site its levels may differ. Of the eight sites that O has, only three were calculated.", "VASP then ran DD-RSH-CAM on three of the defect's structures and on the perfect cell, with the atoms held. Those are the states that were stable in r²SCAN or might become so, and the hybrid hasn't tested any other charge. The valence-band top is the perfect cell's highest level, moved by r²SCAN's step from its k-point to the true top, and the gap of 9.1 eV is DD-RSH-CAM's by our DFT code. DD-RSH-CAM's share of exact exchange falls from 100% at short range to 42% at long range, which is the inverse of the crystal's electronic permittivity, and is half way between at 0.4 Å.", "As the Fermi level rises through the gap, the defect's charge goes from +1 to −1. (+1/−1) lies 6.13 eV above the valence-band top and 3.02 eV below the conduction-band bottom. It takes more than one electron at once (negative U), and there the charge 0 lies 0.35 eV higher.", "Counting from the valence-band top, the study from r²SCAN's energies, in HSE06's gap of 6.0 eV, has (+1/−1) at 3.65 eV. That puts (+1/−1) 2.31 eV below HSE06's conduction-band bottom.", "At a charge of +1, it has 1 P at 2.12 Å and 1 Zn at 2.44 Å, where O had 1 P at 1.53 Å and 1 Zn at 1.91 Å, and lies 0.8 Å off the site. At a charge of −1, it has 4 Zn at 2.60 to 3.27 Å, 5 O at 2.99 to 3.13 Å, 2 P at 3.15 to 3.34 Å and 1 Rb at 3.47 Å, where O had 1 P at 1.53 Å, 1 Zn at 1.91 Å and 1 O at 2.52 Å, and lies 2.4 Å off the site.", "At a charge of 0, DD-RSH-CAM leaves a force of 1.3 eV/Å, net of any in the perfect cell, on an atom of a localised state that misses being stable by 0.35 eV, so that state might gain up to some tenths of an eV by relaxing.", "At a charge of −1 it has moved so far that it is really an interstitial beside a vacancy. Only the nearest neighbours are listed, so longer bonds may be left out."]}, "run_times": {"this_property": ["Our DFT code, r²SCAN DFPT permittivity and Born charges with their ground state (28 atoms, 24 k-points, further k-points of its own for the field's response): 36 s on 16 vCPUs (Intel Xeon).", "Our DFT code, RPA@r²SCAN dielectric matrix at one q-point with its ground state (28 atoms, 2 k-points, 1,734 empty bands, 150 eV screening cutoff): 86 s on 16 vCPUs (Intel Xeon).", "Our DFT code, DD-RSH-CAM single point (28 atoms, 18 k-points): 2.4 min on 16 vCPUs (AMD EPYC).", "Our DFT code, DD-RSH-CAM's screened stand-in single point with band energies (28 atoms, 18 k-points, bands at 1 k-point): 2.8 min on 16 vCPUs (AMD EPYC).", "Our DFT code, r²SCAN single point (28 atoms, 24 k-points): 17 s on 4 vCPUs (AMD EPYC).", "Our DFT code, HSE06 single point with band energies (28 atoms, 18 k-points, bands at 1 k-point): 3.2 min on 16 vCPUs (AMD EPYC).", "Our DFT code, r²SCAN single point with band energies (28 atoms, 56 k-points, bands at 4 k-points): 9 s on 16 vCPUs (AMD EPYC).", "Our DFT code, r²SCAN DFPT Γ-point phonons, permittivity and Born charges with their ground state (28 atoms, 24 k-points, further k-points of its own for the field's response): 86 s on 16 vCPUs (AMD EPYC).", "pydefect, finite-size charge corrections, 14 runs: 2 to 3 s each on 4 vCPUs (AMD EPYC), summing to 36 s.", "Its runs, timed or not, include those on the perfect crystal, and the semilocal search for the defect's structures."]}}